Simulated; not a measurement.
{"about": "The threshold displacement energy is the least kinetic energy that one atom of a crystal has to be given for a defect to be left behind. It decides which ions and electrons damage the crystal in plasma etching, ion implantation and electron microscopy, and it depends strongly on the direction of the kick.", "case": "P, bonded to 4 In, in InP (zinc blende structure), kicked in one direction (random direction 2, along [−0.08 −1 −0.75], 33° from pointing at a bonded neighbour)", "series": ["Displacing P, bonded to 4 In, in InP (zinc blende structure), as the kick's direction (indexed in cubic axes) changes", "Displacing an atom X, bonded to 4 A, in crystals AX of the zinc blende structure, with the kick's direction fixed (random direction 2, along [−0.08 −1 −0.75], 33° from pointing at a bonded neighbour), as the crystal changes"], "method": "Born–Oppenheimer molecular dynamics in r²SCAN, in VASP (plane waves to 300 eV, the PAW files In_d_GW, P, one mean-value k-point, no spin, and Gaussian smearing of 0.1 eV), in a cell of 144 atoms at the lattice constants of r²SCAN. One atom of the relaxed crystal is given the kick, and our own velocity Verlet integrator moves the atoms on VASP's forces. Friction on the half of the atoms that lie farthest from the kick stands in for the rest of the crystal. A trajectory ends once every atom is back on a site of its own element, though not necessarily its first one, or once the damage has stopped changing. What is left is then relaxed, and counts as damage if an atom is still out of place and the cell lies over 0.5 eV above the perfect one. The kick is raised in strides of 20%, or more while no atom gets far, and the first stride that leaves damage is halved. Where an atom first went over 1.8 bonds and came back, at under two thirds of the threshold, the kicks 9.5% on either side are tried too.", "limits": "The nuclei are classical and start at rest, with no thermal or zero-point motion, which would blur the threshold. The electrons stay in their lowest state without spin, so excited states and doping play no part. The cell as a whole is neutral, though a vacancy and an interstitial in it can take opposite charges. Damage counts as lasting if it's still there at the end, however small the barrier to its healing, so much of it may not survive at room temperature. A stronger kick doesn't always leave more damage, and a narrow window of damage can be missed between the kicks that were tried, or below them.", "tests_of_the_method": "The cell's size, the friction and the rules for ending a trajectory were tested without DFT, on 180 thresholds in eight classical models of Si, diamond, SiC, GaN, CdTe, quartz and MgO, against longer runs in cells of about 4,000 atoms with no friction, and with the damage relaxed in both. Of the thresholds for any damage, 60% were the same and 86% within 20%, but 8% differed by over a factor of 1.5, and those for a vacancy and an interstitial did about as well. In the same models a search in steps of 9.5% found a lower window of damage in a tenth of the cases, a median 30% lower. The PAW files' errors at short range are from two free atoms' energy in r²SCAN, in VASP at 400 eV, less that with all electrons, in PySCF. Of 24 relaxed vacancy–interstitial pairs that were drawn at random (in Al2O3, AlN, GaAs, Ge, MgO, Si3N4, SiC, SiGe, SiO2), and run for 0.5 ps at about 250 K, 24 lasted. ", "lab_check": "In tetrahedral semiconductors this method passed its check against measurements. It sets r²SCAN's least threshold for a vacancy and an interstitial, over 10 to 16 directions, against one study's least threshold for each atom, as measured by irradiation with electrons: Si in Si, 10.4 against 12.9 eV (−19%, Loferski and Rappaport, Phys. Rev. 111, 432 (1958)); Ge in Ge, 9.52 against 14.5 eV (−34%, Loferski and Rappaport, Phys. Rev. 111, 432 (1958)); C in diamond, 31.1 against 35 eV (−11%, Phys. Rev. B 14, 3690 (1976)); C in SiC (3C), 18 against 21 eV (−14%, Limoge, C. R. Physique 9, 370 (2008)); As in GaAs, 10.4 against 10 eV (+4%, Barry et al., IEEE Trans. Nucl. Sci. 37, 1726 (1990)); P in InP, 10.4 against 8 eV (+30%, Massarani and Bourgoin, Phys. Rev. B 34, 2470 (1986)); Ga in GaN, 23.7 against 19 eV (+25%, IEEE Trans. Nucl. Sci. (2002)). The median error is 19%, against a pass mark of 25%. Of the 13 pairs whose measured values differ by a factor of 1.5 or more, 11 are in the right order, against a mark of 80%, and the error in their log ratios is 32% of those ratios' size, against a mark of 50%. Our rule for an empty site was changed after InP's first results had been seen. That is 7 of the 14 atoms that were planned, and the rest were left out for their cost and their little use in chips. Indium in InP wasn't among them, as its two measurements disagree (3 to 4 eV, and 6.7), but our 10.4 eV is at least 55% over both, and with 6.7 the pairs' order would just miss its mark. Our damage may be among any element and has to last only a picosecond or less, whereas a measurement is put down to one element, and sees only defects that last far longer.", "crystal_in_r²SCAN": {"name": "InP (zinc blende structure)", "axes_in_which_directions_are_indexed_Å": {"a": [5.902, 0.0, 0.0], "b": [0.0, 5.902, 0.0], "c": [0.0, 0.0, 5.902]}, "volume_per_atom_Å³": 25.7, "masses_Da": {"In": 114.82, "P": 30.97}, "shortest_distance_between_the_supercell's_images_Å": 17.2, "the_struck_atom's_bonds_Å": {"In": [2.56, 2.56, 2.56, 2.56]}, "the_struck_atom's_Bader_charge": -0.93, "mean_Bader_charges": {"In": 0.93, "P": -0.93}}, "direction": {"name": "random direction 2, along [−0.08 −1 −0.75], 33° from pointing at a bonded neighbour", "unit_vector": [-0.061, -0.8, -0.597], "atoms_near_its_line": [{"element": "In", "ahead_Å": 0.21, "aside_Å": 2.55}, {"element": "In", "ahead_Å": 2.15, "aside_Å": 1.38}, {"element": "P", "ahead_Å": 4.12, "aside_Å": 0.65}, {"element": "In", "ahead_Å": 4.33, "aside_Å": 2.28}]}, "threshold_displacement_energy_in_r²SCAN": {"for_any_lasting_damage": {"eV": 15.0, "between_eV": [14.3, 15.7]}, "for_a_vacancy_and_an_interstitial": {"eV": 16.4, "between_eV": [15.7, 17.2]}, "about": "Each is the middle of the two kicks that it lies between. The second needs an empty site: one that is left over when as many sites as possible are each given an atom of their own, within 0.8 of their shortest bond, or 0.65 for an atom of another element that has a nearer site. The second is usually sought up to three times the first, or 153 eV. The first also counts switched bonds and swapped atoms, if they cost over 0.5 eV. Either counts damage among any of the crystal's elements, and not only the struck one."}, "kicks_tried_in_r²SCAN": [{"kick_eV": 6.91, "outcome": "no damage: the crystal healed", "farthest_move_of_the_struck_atom_Å": 2.12, "most_kinetic_energy_of_another_atom_eV": 1.3, "fs": 313, "steps": 89, "drift_in_energy_as_percent_of_the_kick": 1.0}, {"kick_eV": 8.29, "outcome": "no damage: the crystal healed", "farthest_move_of_the_struck_atom_Å": 2.42, "most_kinetic_energy_of_another_atom_eV": 1.5, "fs": 345, "steps": 100, "drift_in_energy_as_percent_of_the_kick": 1.4}, {"kick_eV": 9.95, "outcome": "no damage: the crystal healed", "farthest_move_of_the_struck_atom_Å": 2.8, "most_kinetic_energy_of_another_atom_eV": 1.8, "fs": 330, "steps": 81, "drift_in_energy_as_percent_of_the_kick": 2.6}, {"kick_eV": 11.9, "outcome": "no damage: the crystal healed", "farthest_move_of_the_struck_atom_Å": 3.53, "most_kinetic_energy_of_another_atom_eV": 2.1, "fs": 998, "steps": 212, "drift_in_energy_as_percent_of_the_kick": 5.9}, {"kick_eV": 14.3, "outcome": "no damage: the crystal healed", "farthest_move_of_the_struck_atom_Å": 3.45, "most_kinetic_energy_of_another_atom_eV": 2.3, "fs": 370, "steps": 102, "drift_in_energy_as_percent_of_the_kick": 2.5}, {"kick_eV": 15.7, "outcome": "damage with no empty site (atoms between sites or sharing one: 1 In and 1 P)", "farthest_move_of_the_struck_atom_Å": 5.04, "most_kinetic_energy_of_another_atom_eV": 2.5, "stored_energy_eV": 3.79, "fs": 1185, "steps": 257, "drift_in_energy_as_percent_of_the_kick": 0.5}, {"kick_eV": 17.2, "outcome": "damage (empty sites: 1 P; atoms between sites or sharing one: 2 In and 1 P)", "farthest_move_of_the_struck_atom_Å": 6.37, "most_kinetic_energy_of_another_atom_eV": 2.7, "stored_energy_eV": 5.82, "fs": 875, "steps": 203, "drift_in_energy_as_percent_of_the_kick": 2.8}], "course_of_the_weakest_damaging_kick_in_r²SCAN": {"kick_eV": 15.7, "columns": ["fs", "the struck atom's distance from its site, Å", "its kinetic energy, eV", "the cell's potential energy, eV"], "rows": [[3.42, 0.34, 15.07, 0.62], [5.77, 0.56, 13.83, 1.85], [8.23, 0.78, 11.82, 3.81], [12.41, 1.1, 8.27, 6.96], [17.25, 1.4, 7.8, 6.19], [26.49, 1.93, 8.65, 4.38], [39.76, 2.68, 6.06, 7.24], [57.42, 3.44, 1.98, 9.72], [87.62, 3.99, 0.5, 8.53], [131.04, 4.08, 0.11, 11.21], [193.65, 4.72, 0.24, 12.15], [292.79, 4.7, 0.4, 10.65], [436.54, 4.12, 0.44, 8.87], [650.5, 4.01, 0.67, 7.86], [976.59, 3.89, 0.11, 8.02]], "highest_potential_energy": {"eV": 12.85, "as_percent_of_the_kick": 82, "fs": 235.4, "the_struck_atom's_distance_from_its_site_Å": 5.04}, "most_kinetic_energy_of_another_atom": {"element": "In", "eV": 2.51, "fs": 25.0}, "closest_approaches_Å": {"In–In": 2.51, "In–P": 1.82, "P–P": 1.85}, "error_of_the_PAW_files_for_two_free_atoms_that_close_as_percent_of_the_kick": {"In–P": -0.3, "P–P": -0.4}}, "what_it_leaves_in_r²SCAN": {"kick_eV": 15.7, "the_struck_atom_ends": "on another site of its own element, 4.1 Å from its start", "empty_sites": [], "atoms_out_of_place": 2, "those_atoms": [{"atom": "another P (number 103)", "moved_Å": 2.39, "nearest_site": "In", "from_that_site_Å": 1.35, "neighbours_Å": [["P", 2.23], ["P", 2.23], ["In", 2.47]]}, {"atom": "another In (number 126)", "moved_Å": 1.75, "nearest_site": "P", "from_that_site_Å": 1.32, "neighbours_Å": [["P", 2.47], ["P", 2.67], ["In", 2.76], ["In", 2.76]]}], "atoms_that_took_a_like_atom's_site": 1, "stored_energy_eV": 3.79, "stored_as_percent_of_the_kick": 24}, "what_the_weakest_kick_that_empties_a_site_leaves_in_r²SCAN": {"kick_eV": 17.2, "the_struck_atom_ends": "sharing a site of In with an atom of In, 5.3 Å from its start", "empty_sites": [{"element": "P", "from_the_struck_atom's_site_Å": 0.0}], "atoms_out_of_place": 3, "those_atoms": [{"atom": "the struck P (number 1)", "moved_Å": 5.34, "nearest_site": "In", "from_that_site_Å": 1.54, "from_the_nearest_empty_site_or_its_periodic_image_Å": 5.34, "shares_that_site_with_number": 92, "neighbours_Å": [["P", 2.19], ["P", 2.24], ["In", 2.43], ["In", 3.05]]}, {"atom": "another In (number 92)", "moved_Å": 1.03, "nearest_site": "In", "from_that_site_Å": 1.03, "from_the_nearest_empty_site_or_its_periodic_image_Å": 4.56, "shares_that_site_with_number": 1, "neighbours_Å": [["P", 2.43], ["P", 2.45], ["P", 2.47], ["P", 3.04]]}, {"atom": "another In (number 126)", "moved_Å": 1.03, "nearest_site": "In", "from_that_site_Å": 1.03, "from_the_nearest_empty_site_or_its_periodic_image_Å": 2.01, "neighbours_Å": [["P", 2.59], ["P", 2.6], ["In", 2.94]]}], "atoms_that_took_a_like_atom's_site": 0, "stored_energy_eV": 5.82, "stored_as_percent_of_the_kick": 34}, "energies_by_method": {"about": "Single points in VASP, without spin, on the r²SCAN structures from the kick of 15.7 eV, each less the perfect cell's energy in the same method. They show how far the methods agree on the energies behind the threshold, and aren't thresholds themselves.", "potential_energy_of_its_highest_frame": {"r²SCAN": {"eV": 12.85}, "PBEsol": {"eV": 11.34, "percent_over_r²SCAN": -11.7}, "RPBE": {"eV": 11.78, "percent_over_r²SCAN": -8.3}, "HSE06": {"eV": 13.23, "percent_over_r²SCAN": 2.9}, "with_other_settings": {"r²SCAN on four k-points": {"eV": 12.85, "percent_over_r²SCAN": 0.0}}, "the_methods_agree_on_its_sign": true}, "energy_stored_in_the_relaxed_damage": {"r²SCAN": {"eV": 3.79}, "PBEsol": {"eV": 3.29, "percent_over_r²SCAN": -13.2}, "RPBE": {"eV": 3.44, "percent_over_r²SCAN": -9.3}, "HSE06": {"eV": 3.84, "percent_over_r²SCAN": 1.5}, "with_other_settings": {"r²SCAN on four k-points": {"eV": 3.77, "percent_over_r²SCAN": -0.6}}, "the_methods_agree_on_its_sign": true}, "spin": "In r²SCAN, a start from parallel moments on the atoms around the damage finds no lower state with spin."}, "projectiles_from_r²SCAN's_threshold_for_any_damage": {"about": "The least energy with which each could hand a free atom of this element 15.0 eV, in one head-on collision. These aren't a real ion's thresholds: it loses energy on its way in and pushes on several atoms at once, but in a compound can hand on more by way of another element's atom.", "ions_eV": {"H": 123.0, "He": 37.0, "B": 19.6, "F": 15.9, "Ar": 15.2, "As": 18.1, "Xe": 24.3}, "electron_keV": 180.0}, "doubts": ["Some of these results are doubtful; see the notes after them."], "structures": {"about": "Lengths are in Å, positions are Cartesian, and atoms are counted from 0.", "primitive_cell": {"symbols": ["In", "P"], "cell": [[0.0, 2.951, 2.951], [2.951, 0.0, 2.951], [2.951, 2.951, 0.0]], "positions": [[5.9021, 2.951, 2.951], [1.4755, 1.4755, 1.4755]]}, "struck_atom_of_the_primitive_cell": 1, "supercell_in_primitive_vectors": [[-5, 2, 2], [-2, 5, -1], [2, 1, -5]], "struck_atom_of_the_supercell": {"number": 1, "starts_at": [16.231, -10.329, -1.476]}, "supercell_after_the_kick_of_15.7_eV": {"symbols": ["In", "P", "In", "P", "In", "P", "In", "P", "In", "P", "In", "P", "In", "P", "In", "P", "In", "P", "In", "P", "In", "P", "In", "P", "In", "P", "In", "P", "In", "P", "In", "P", "In", "P", "In", "P", "In", "P", "In", "P", "In", "P", "In", "P", "In", "P", "In", "P", "In", "P", "In", "P", "In", "P", "In", "P", "In", "P", "In", "P", "In", "P", "In", "P", "In", "P", "In", "P", "In", "P", "In", "P", "In", "P", "In", "P", "In", "P", "In", "P", "In", "P", "In", "P", "In", "P", "In", "P", "In", "P", "In", "P", "In", "P", "In", "P", "In", "P", "In", "P", "In", "P", "In", "P", "In", "P", "In", "P", "In", "P", "In", "P", "In", "P", "In", "P", "In", "P", "In", "P", "In", "P", "In", "P", "In", "P", "In", "P", "In", "P", "In", "P", "In", "P", "In", "P", "In", "P", "In", "P", "In", "P", "In", "P"], "cell": [[11.8041, -8.8531, -8.8531], [11.8041, -8.8531, 8.8531], [-11.8041, -8.8531, 8.8531]], "positions": [[20.83, -8.79, 0.02], [19.29, -13.09, -1.43], [20.69, -11.85, 2.91], [16.06, -13.14, 1.34], [20.65, -14.75, 5.86], [16.23, -16.15, 4.35], [23.63, -11.82, 5.89], [19.16, -13.27, 4.37], [20.63, -17.7, 8.84], [16.26, -19.17, 7.36], [14.78, -5.97, -2.88], [10.36, -7.39, -4.42], [14.82, -8.93, 0.1], [10.3, -10.33, -1.48], [17.69, -5.87, 0.04], [13.32, -7.45, -1.41], [14.62, -11.83, 2.95], [10.29, -13.28, 1.48], [17.66, -8.94, 2.83], [13.15, -10.3, 1.53], [14.75, -14.75, 5.89], [10.31, -16.25, 4.44], [17.69, -11.81, 5.86], [13.21, -13.29, 4.47], [20.62, -8.9, 5.87], [16.2, -10.37, 4.37], [14.78, -17.72, 8.85], [10.41, -19.17, 7.36], [17.7, -14.75, 8.83], [13.31, -16.23, 7.38], [20.66, -11.84, 8.82], [16.22, -13.27, 7.36], [14.8, -20.67, 11.83], [10.42, -22.14, 10.34], [11.82, -5.93, -0.01], [7.37, -7.36, -1.5], [8.83, -11.8, 2.96], [4.46, -13.31, 1.51], [11.72, -8.84, 2.99], [7.36, -10.3, 1.49], [14.75, -5.87, 2.98], [10.29, -7.37, 1.47], [8.88, -14.71, 5.9], [4.49, -16.36, 4.56], [11.78, -11.77, 5.93], [7.37, -13.28, 4.44], [14.78, -8.86, 5.87], [10.26, -10.32, 4.48], [17.72, -5.94, 5.85], [13.28, -7.39, 4.42], [11.85, -14.72, 8.85], [7.46, -16.17, 7.47], [14.76, -11.79, 8.84], [10.33, -13.26, 7.41], [17.71, -8.87, 8.84], [13.28, -10.3, 7.37], [11.84, -17.73, 11.82], [7.48, -19.23, 10.14], [14.75, -14.79, 11.77], [10.42, -16.18, 10.37], [5.92, -8.8, 3.0], [1.52, -10.34, 1.49], [8.84, -5.9, 2.95], [4.44, -7.39, 1.46], [11.85, -2.95, 2.91], [7.38, -4.44, 1.46], [5.91, -11.79, 5.92], [1.54, -13.32, 4.46], [8.82, -8.82, 5.95], [4.44, -10.3, 4.45], [11.84, -5.92, 5.92], [7.36, -7.29, 4.51], [8.86, -11.78, 8.88], [4.44, -13.27, 7.38], [11.82, -8.83, 8.88], [7.37, -10.31, 7.41], [14.79, -5.93, 8.87], [10.33, -7.34, 7.4], [8.84, -14.76, 11.8], [4.41, -16.18, 10.36], [11.81, -11.79, 11.84], [7.38, -13.26, 10.34], [14.78, -8.92, 11.88], [10.34, -10.3, 10.35], [11.71, -14.8, 14.74], [7.36, -16.32, 13.2], [5.88, -2.98, 2.92], [1.49, -4.39, 1.48], [8.88, 0.0, 2.91], [4.43, -1.47, 1.47], [2.97, -8.81, 5.91], [-1.48, -10.35, 4.39], [5.86, -5.78, 5.98], [1.47, -7.37, 4.43], [9.02, -2.96, 5.83], [4.41, -4.46, 4.37], [2.95, -11.79, 8.84], [-1.46, -13.3, 7.35], [5.89, -8.81, 8.85], [1.48, -10.32, 7.36], [8.89, -5.85, 8.9], [4.4, -7.31, 7.42], [11.87, -2.95, 8.85], [6.8, -2.24, 8.14], [5.9, -11.78, 11.8], [1.49, -13.29, 10.3], [8.85, -8.81, 11.8], [4.42, -10.31, 10.32], [11.87, -5.93, 11.83], [7.36, -7.31, 10.32], [8.83, -11.79, 14.74], [4.44, -13.26, 13.29], [11.83, -8.88, 14.78], [7.37, -10.3, 13.26], [8.83, -14.76, 17.7], [4.44, -16.25, 16.21], [5.9, 2.89, 3.02], [1.54, 1.45, 1.52], [3.0, -3.07, 5.98], [-1.51, -4.42, 4.41], [6.24, 0.0, 5.92], [1.52, -1.54, 4.51], [-0.04, -8.88, 8.83], [-4.44, -10.36, 7.36], [2.81, -5.91, 8.88], [-1.55, -7.43, 7.36], [4.34, -2.41, 8.3], [1.34, -4.5, 7.35], [2.95, -8.83, 11.79], [-1.48, -10.36, 10.31], [5.82, -5.76, 11.66], [1.4, -7.42, 10.34], [2.98, -11.8, 14.76], [-1.39, -13.32, 13.22], [5.88, -8.8, 14.7], [1.51, -10.33, 13.27], [5.91, -11.81, 17.72], [1.52, -13.3, 16.24], [-0.04, -2.96, 8.86], [-4.44, -4.44, 7.35], [-0.05, -5.91, 11.81], [-4.44, -7.39, 10.33], [0.06, -8.84, 14.74], [-4.35, -10.41, 13.22]]}}, "notes_on_the_results": {"doubts": ["At 15.7 eV a site of P is filled only by an atom of In that is 0.52 bonds from it, and could also be called empty, so the threshold for a vacancy may rest on our rule for an empty site."]}, "run_times": ["r²SCAN relaxation of the crystal's own cell in VASP (2 atoms): 157 s on 16 vCPUs (AMD EPYC).", "r²SCAN relaxation in VASP (144 atoms): 1,391 s on 32 vCPUs (AMD EPYC).", "a leg of a r²SCAN trajectory in VASP, 22 runs (144 atoms): 1,060 to 7,455 s each on 32 vCPUs (AMD EPYC, Intel Xeon).", "r²SCAN relaxation after a trajectory, in VASP, 2 runs (144 atoms): 4,147 to 4,213 s each on 32 vCPUs (AMD EPYC, Intel Xeon).", "single points in VASP (r²SCAN, PBEsol, RPBE), 3 runs (144 atoms): 556 to 1,194 s each on 32 vCPUs (AMD EPYC).", "single point in VASP (r²SCAN), 4 runs (144 atoms): 1,124 to 2,231 s each on 32 vCPUs (AMD EPYC, Intel Xeon).", "single points in VASP (r²SCAN, HSE06), 3 runs (144 atoms): 11,129 to 15,720 s each on 32 vCPUs (AMD EPYC, Intel Xeon).", "r²SCAN single point in VASP, with Bader's charges by critic2 (144 atoms): 715 s on 32 vCPUs (AMD EPYC)."]}